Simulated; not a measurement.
{"formula": "La3Cu2Zn2Si4", "space_group": "Immm", "property": "relaxed structure and formation energy", "method": {"name": "r²SCAN", "program": "dft", "known_error": "On alloys and other crystals with few anions or none in our tests, it missed measured formation enthalpies by 0.05 eV per atom and volumes by 1.5% on average. Its competing phases and elements may have used any of our builds. Put on one zero, their energies agreed within 0.13 meV per atom in nine of ten, but about one magnetic run in fifty ended in another state."}, "notes": ["A learned potential took the relaxation's first steps, and DFT finished it. No distortion of lower symmetry was looked for, except any that an order of spins or orbitals brings, so the crystal may be unstable against one.", "The hull is built from a list of measured and predicted phases of these elements, in the same method. Most of those were relaxed by a learned potential and then loosely by DFT, which in a few left the potential's cell as it was.", "In our tests the cohesive energies of 22 transition metals missed by 0.4 eV per atom on average, and a compound carries its elements' errors in proportion.", "The states at the Fermi level are averaged over about 0.1 eV.", "A label such as La1 counts that element's sites, in the structure's order.", "The formation energy is relative to double hcp La, fcc Cu, hcp Zn and diamond Si.", "Our list of phases has no other structure of this formula, so none was compared."], "structure": {"cell": {"a": 4.2, "b": 4.277, "c": 24.493}, "sites": [["La", "2a", 0, 0, 0], ["La", "4j", 0.5, 0, 0.146], ["Cu", "4j", 0.5, 0, 0.4055], ["Zn", "4i", 0, 0, 0.2501], ["Si", "4i", 0, 0, 0.4505], ["Si", "4j", 0.5, 0, 0.3092]], "relaxed_in": "r²SCAN", "before_relaxation": {"source": "a calculated one from the Open Quantum Materials Database", "space_group": "Immm", "cell": {"a": 4.2, "b": 4.246, "c": 24.607}, "sites": [["La", "2a", 0, 0, 0], ["La", "4j", 0.5, 0, 0.1456], ["Cu", "4j", 0.5, 0, 0.4058], ["Zn", "4i", 0, 0, 0.2499], ["Si", "4i", 0, 0, 0.451], ["Si", "4j", 0.5, 0, 0.3096]]}}, "values": {"formation_energy_eV_per_atom": -0.65, "energy_above_hull_meV_per_atom": 25, "cohesive_energy_eV_per_atom": 4.39, "band_gap_eV": 0.0, "states_at_fermi_level_per_eV_per_atom": 0.38, "unenhanced_sommerfeld_coefficient_mJ_per_K2_per_mol_of_atoms": 0.91, "density_g_per_cm3": 5.94, "volume_Å3_per_atom": 20.0, "magnetic_order": "none", "dimensions_of_bonding": 3, "is_polar": false, "nearest_neighbours_Å": {"Cu–Si": 2.36, "Zn–Si": 2.55, "La–Cu": 3.15, "La–Si": 3.19}, "neighbours": {"La1": "4 Cu at 3.15 Å and 8 Si at 3.23 Å", "La2": "6 Si at 3.19 Å, 4 Cu at 3.25 Å and 4 Zn (2 at 3.30 and 2 at 3.32 Å)", "Cu": "3 Si (1 at 2.36 and 2 at 2.37 Å) and 6 La (2 at 3.15 and 4 at 3.25 Å)", "Zn": "4 Si (2 at 2.55 and 2 at 2.59 Å), 4 Zn at 3.00 Å and 4 La (2 at 3.30 and 2 at 3.32 Å)", "Si1": "2 Cu at 2.37 Å, 1 Si at 2.43 Å and 6 La (2 at 3.19 and 4 at 3.23 Å)", "Si2": "1 Cu at 2.36 Å, 4 Zn (2 at 2.55 and 2 at 2.59 Å) and 4 La at 3.19 Å"}, "lowest_mixture_of_other_formulas": [{"formula": "La2CuSi3", "space_group": "Fmmm", "share_of_atoms": 0.485, "formation_energy_eV_per_atom": -0.811, "structure_is_from": "Alexandria"}, {"formula": "La3Cu2Si4", "space_group": "C2/m", "share_of_atoms": 0.273, "formation_energy_eV_per_atom": -0.773, "structure_is_from": "Alexandria"}, {"formula": "LaCu2Zn9", "space_group": "I4_1/amd", "share_of_atoms": 0.242, "formation_energy_eV_per_atom": -0.292, "structure_is_from": "Alexandria"}], "energy_above_that_mixture_meV_per_atom": 25}, "notes_on_the_results": {"notes": ["No lower state came from starting with parallel or opposed spins."]}, "run_times": {"relaxation_and_ground_state": ["The learned potential PET-MAD, first guess at the structure, which DFT may not use (11 atoms): 10 s on 4 vCPUs (AMD EPYC).", "r²SCAN single point, 8 runs (11 atoms): from 11 s (144 k-points, light settings) to 26 s (400 k-points) on 4 vCPUs (AMD EPYC), summing to 2.5 min.", "r²SCAN single point, 4 runs (22 atoms, spin-polarised, light settings): from 16 s (72 k-points) to 27 s (100 k-points) on 16 vCPUs (AMD EPYC), summing to 94 s.", "r²SCAN relaxation (11 atoms, 200 k-points, 5 steps): 13 s on 16 vCPUs (AMD EPYC).", "r²SCAN single point with band energies (11 atoms, 200 k-points, bands at 174 k-points): 13 s on 16 vCPUs (AMD EPYC).", "Together these used 43 vCPU-minutes."]}}